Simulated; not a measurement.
{"formula": "Cs2Zn3SnAs4", "space_group": "C222", "property": "refractive index and optical absorption", "method": {"name": "r²SCAN+rVV10 by independent particles, moved to HSE06's gap, without excitons, local fields, phonons or spin–orbit coupling", "program": "dft"}, "caution": "Some of these results are doubtful; see the notes after them.", "structure": {"cell": {"a": 5.922, "b": 15.197, "c": 5.922}, "sites": [["Cs", "4k", 0.25, 0.25, 0.2525], ["Zn", "2a", 0, 0, 0], ["Zn", "2b", 0, 0.5, 0], ["Zn", "2c", 0.5, 0, 0.5], ["Sn", "2d", 0, 0, 0.5], ["As", "8l", 0.2449, 0.3984, 0.7553]], "relaxed_in": "r²SCAN+rVV10", "starting_structure": "a calculated one, made by putting other elements into a structure from the Materials Project or the Crystallography Open Database and relaxing it with the learned potential PET-OMat"}, "values": {"refractive_index_at_589_nm": null, "onset_of_direct_absorption_at_1_per_μm_eV": null}, "ground_state": {"method": "r²SCAN+rVV10", "program": "dft", "energy_above_hull_meV_per_atom": 8, "magnetic_order": "none"}, "notes_on_the_results": {"notes": ["The unshifted direct gap is under 0.15 eV. The dipoles grow as one over that gap, and a shift doesn't shrink them, so the absorption near the edge can be far too high. So none of the figures in these notes is given as a value.", "Optical spectrum by independent particles, in the DFT code with r²SCAN+rVV10, without excitons, local fields, phonons or spin–orbit coupling. Every transition is moved up by 0.38 eV, which makes the least direct gap 0.44 eV, as in HSE06. That is also its band gap.", "The transition across r²SCAN+rVV10's least direct gap, at Γ, is weak: its Kane energy 2|p|²/m is 0.14 eV, as a mean over polarisations (0.20 along a, 0.00 along b and 0.21 along c). That is summed over the 2 transitions within about 0.03 eV of the lowest. The first one at that point whose mean Kane energy is 1 eV or more lies 1.70 eV higher.", "Averaged over polarisations, absorption reaches 1 per μm (10⁴ cm⁻¹) at 1.40 eV, which is 0.96 eV above the band gap of 0.44 eV, and 10 per μm at 2.64 eV. At 589 nm (2.10 eV) it is 3.2 per μm. Direct absorption that is under 1 per μm, but can still matter in a thick piece, begins at the least direct gap of 0.44 eV.", "Some polarisation reaches 1 per μm at 0.45 eV, but from 0.52 to 1.31 eV none does, and only at 1.96 eV do they all. So no spread is given. By axis, it is first reached at 0.45 eV along a, 1.96 eV along b and 0.45 eV along c. In between, the strongest absorption falls back to 0.43 per μm, at 0.73 eV.", "Up to 7 eV, the mean ε₂, smoothed by 0.1 eV, has peaks of 13 at 3.6 eV, 14 at 4.4 eV and 14 at 5.2 eV.", "With the ions held, the mean permittivity is 9.26 in the static limit, for a long-wave index of 3.04 and a birefringence of 0.345. At 589 nm the mean refractive index is 3.40 (3.55 along a, 3.05 along b and 3.57 along c), with a birefringence of 0.519. That photon's energy lies above the direct gap, so the index there is the real part of a complex one, and can change fast with the wavelength. The mean index rises by 0.3403 from 656 to 486 nm, for an Abbe number of 7.1, which doesn't count, since the crystal absorbs at or near those wavelengths.", "Sunlight (AM1.5G) offers 66.8 mA/cm² above the band gap of 0.44 eV, of which a film 500 nm thick on a mirror, with no reflection at its front, absorbs 44.0. With only the radiative loss of a perfect absorber with that gap, the film's efficiency would be 7.4%.", "The shift exceeds the gap that it corrects, so the strength of the absorption near the edge is uncertain.", "The remaining notes are on the crystal's structure and ground state.", "The crystal lies 8 meV per atom above another structure of this formula, one from our own calculations in space group Ibam.", "In r²SCAN+rVV10, a gap as narrow as this crystal's is often half the real one, or less.", "Spin–orbit coupling takes the ground state's density of states at the Fermi level from 0.00 to 0.02 per eV per atom."], "on_the_method": {"known_error": "Our tests don't cover a spectrum that fails its checks."}}, "run_times": {"this_property": ["HSE06 single point with band energies, 2 runs (10 atoms, 75 k-points): 22 s (bands at 1 k-point) and 37 s (bands at 5 k-points) on 16 vCPUs (AMD EPYC).", "r²SCAN+rVV10 single point with independent-particle optics (10 atoms, 216 k-points, 108-point k-mesh for the optics, 113 bands, k·p interpolation between the k-points): 2.3 min on 4 vCPUs (Intel Xeon).", "r²SCAN+rVV10 single point with independent-particle optics (10 atoms, 216 k-points, 1 k-point for the optics, 14 empty bands): 93 s on 4 vCPUs (Intel Xeon).", "Together these used 31 vCPU-minutes."]}}